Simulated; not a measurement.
{"formula": "Mn2P2O7", "space_group": "C2/m", "property": "surface energy and band edges", "of": {"face": "(0 1 0)", "termination": "Mn, with 2 O at 0.38 Å beneath it as cut"}, "method": {"name": "r²SCAN+U (U = 1.7 eV on Mn) on a slab, with HSE06 for the band edges that are marked so", "program": "dft", "known_error": "Magnets with a gap are untested, and on ten faces of other crystals ionisation energies were on average 0.8 eV too low in r²SCAN and 0.4 eV off in HSE06, and up to 1.7 and 1.1 too low. No slab in those tests had a U."}, "notes": ["The slab was started in the crystal's magnetic order, and no other was tried at the face.", "The band edges are the crystal's own, and leave out the face's states in the gap.", "The moments are sizes, for each element's outermost atoms, however deep those lie. Each is within a sphere whose radius is about 0.4 of its atom's shortest bond, so a change in that bond at the face changes the value by that alone.", "The cut breaks 13.6 Mn–O (2.14 Å) bonds per nm², for the two new faces together.", "With a U, the d or f electrons at a face may have several states, and no other was sought.", "The slab is bare and stoichiometric. A learned potential (PET-OMat) chose its cut and starting positions, from which r²SCAN+U relaxed it, with its middle held. A reconstruction may have been missed.", "The remaining notes are on the crystal's structure and ground state.", "In our tests on oxides of divalent Mn or Ni, the gap in r²SCAN with a U was mostly too narrow, by up to 1.8 eV.", "r²SCAN+U can choose the wrong magnetic order, or give one to a crystal that really has none."], "values": {"surface_energy_J_per_m2": 0.83, "ionisation_energy_eV": 5.77, "electron_affinity_eV": 1.49, "ionisation_energy_hse06_eV": 6.45, "electron_affinity_hse06_eV": 1.08, "gap_at_face_eV": 3.45, "filled_surface_states_above_valence_top_eV": 0.14, "empty_surface_states_below_conduction_bottom_eV": 0.71, "tensile_surface_stress_averaged_over_directions_N_per_m": 0.9, "outer_atoms_move_out_from_slab_middle_A": {"Mn": -0.27}, "moment_within_spheres_of_topmost_atoms_μB": {"Mn": 4.1}, "their_moment_within_spheres_in_the_crystal_μB": {"Mn": 4.26}}, "structure": {"cell": {"a": 6.646, "b": 8.598, "c": 4.55, "beta": 102.63}, "sites": [["Mn", "4g", 0, 0.3086, 0], ["P", "4i", 0.2167, 0, 0.4089], ["O", "2c", 0, 0, 0.5], ["O", "4i", 0.3733, 0, 0.7078], ["O", "8j", 0.226, 0.1472, 0.2257]], "relaxed_in": "r²SCAN+U (U = 1.7 eV on Mn)", "starting_structure": "a calculated one from the Materials Project", "slab": {"atoms": 66, "thickness_A": 25.8, "surface_cell": {"a": 4.55, "b": 6.65, "gamma": 102.6}}}, "ground_state": {"method": "r²SCAN+U", "program": "dft", "energy_above_hull_meV_per_atom": 0, "magnetic_order": "antiferromagnetic"}, "run_times": {"this_property": ["The learned potential PET-OMat, first guess at the structure, which DFT may not use (22 atoms): 10 s on 4 vCPUs (AMD EPYC).", "The learned potential PET-OMat, screening and relaxations of candidate slabs, 4 runs: from 1.9 min (at most 96 atoms, 1 face) to 11 min (at most 200 atoms, 5 faces) on 16 vCPUs, summing to 24 min.", "r²SCAN+U relaxation in a fixed cell, 8 runs (spin-polarised, cell with vacuum): from 35 s (44 atoms, 8 k-points, 5 steps) to 2.4 min (110 atoms, 6 k-points, 8 steps) on 16 vCPUs (AMD EPYC), summing to 10 min.", "r²SCAN+U single point, 15 runs (spin-polarised): from 9 s (22 atoms, 60 k-points) to 85 s (110 atoms, 9 k-points, cell with vacuum) on 16 vCPUs (AMD EPYC), summing to 8.4 min.", "r²SCAN+U single point with band energies, 4 runs (spin-polarised, cell with vacuum): from 83 s (66 atoms, 10 k-points, bands at 22 k-points) to 3.1 min (110 atoms, 9 k-points, bands at 17 k-points) on 16 vCPUs (AMD EPYC), summing to 8.4 min.", "r²SCAN+U single point with band energies, 2 runs (22 atoms, bands at 1 k-point, spin-polarised): 19 s (24 k-points) and 25 s (45 k-points) on 4 vCPUs (AMD EPYC).", "HSE06 single point with band energies (22 atoms, 24 k-points, bands at 1 k-point, spin-polarised): 39 s on 16 vCPUs (AMD EPYC).", "HSE06 single point, 2 runs (44 atoms, 6 k-points, spin-polarised, cell with vacuum): 10 to 27 min each on 16 vCPUs (AMD EPYC).", "HSE06 single point, unfinished, 2 runs (66 atoms, 4 k-points, spin-polarised, cell with vacuum): 5.0 h each on 16 vCPUs (AMD EPYC).", "Together these used 184 vCPU-hours.", "These runs were for 4 cuts of its faces together."]}}